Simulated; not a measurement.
{"formula": "LaY3O6", "space_group": "C2", "property": "point defect", "of": {"defect": "Zr on Y's site", "site": ["Y", "4c", 0.0344, 0.2758, 0.7812]}, "method": {"name": "DD-RSH-CAM supercell at one k-point, with the atoms held where r²SCAN left them after a search in PBEsol, and corrected for its size", "program": "VASP 6.6.1, with our DFT code for the band gap and the permittivities, and pydefect 0.10.1 for the correction", "known_error": "Seventeen donors' levels were 0.19 eV from measured ones on average, but the six deeper than 0.1 eV were 0.4 off and the worst 1.7."}, "notes": ["Where Zr has a partly filled d or f shell, its levels are less sure, since its structures and spins come from semilocal functionals, and a hybrid too can misplace such a shell. Much of the conduction-band bottom lies on La, whose 4f levels r²SCAN misplaces, so the defect's levels are less sure than usual.", "Each charge's spin was chosen at a k-point that splits degenerate levels, and in PBEsol unless another came close there, so a higher one may be the true one. Only the nearest neighbours are listed, so longer bonds may be left out.", "In our tests on nine oxides of Zn, Cd or main-group metals, DD-RSH-CAM's gap was always wider than the measured one, by 0.7 eV on average. So this gap may be too wide, and levels may lie nearer one edge or both than is given.", "The remaining notes are on the crystal's structure and ground state.", "The gap in r²SCAN is typically 20 to 30% too narrow, by our tests."], "caution": "Some of these results are doubtful; see the notes after them.", "values": {"host_band_gap_eV": 6.55, "stable_charges": null, "transition_levels": [{"charges": "+1/-1", "above_valence_band_eV": null, "below_conduction_band_eV": null}]}, "structure": {"cell": {"a": 15.293, "b": 10.789, "c": 10.785, "beta": 134.85}, "sites": [["La", "2a", 0, 0, 0], ["La", "2a", 0, 0.4939, 0], ["La", "4c", 0.03, 0.7764, 0.2831], ["Y", "2b", 0, 0.0609, 0.5], ["Y", "2b", 0, 0.5543, 0.5], ["Y", "4c", 0.0344, 0.2758, 0.7812], ["Y", "4c", 0.2415, 0.2789, 0.7386], ["Y", "4c", 0.2485, 0.5261, 0.9667], ["Y", "4c", 0.2487, 0.0262, 0.5339], ["Y", "4c", 0.2497, 0.2742, 0.249], ["O", "4c", 0.1056, 0.4049, 0.7045], ["O", "4c", 0.114, 0.1517, 0.0087], ["O", "4c", 0.1152, 0.1755, 0.4747], ["O", "4c", 0.1156, 0.9096, 0.5266], ["O", "4c", 0.1232, 0.3699, 0.2684], ["O", "4c", 0.1227, 0.6482, 0.2189], ["O", "4c", 0.123, 0.6698, 0.7568], ["O", "4c", 0.1317, 0.8761, 0.993], ["O", "4c", 0.1519, 0.1361, 0.7811], ["O", "4c", 0.1534, 0.6302, 0.5256], ["O", "4c", 0.1565, 0.4112, 0.0219], ["O", "4c", 0.1591, 0.9171, 0.2917]], "relaxed_in": "r²SCAN", "starting_structure": "a guess, made by putting other elements into another crystal's structure, and relaxing or resizing it with learned potentials"}, "ground_state": {"method": "r²SCAN", "program": "our DFT code", "energy_above_hull_meV_per_atom": 22, "magnetic_order": "none"}, "notes_on_the_results": {"notes": ["Charges from +1 to −1 were calculated, in a supercell of 80 atoms whose images lie 10.8 Å apart. There, at one mean-value k-point, away from Γ, VASP relaxed 13 defect structures with PBEsol, and then, with r²SCAN, the best at each charge that the defect held. A relaxation stops, often at its first step in the second functional, once it is predicted to gain under 4 meV more in the first or 8 meV in the second, and that gain is counted. One that runs out of steps may have up to 50 meV left. The size correction (after Kumagai and Oba) uses a static permittivity of 14.0 to 14.2 by axis. Of three sites it is on the one that is lowest at a charge of +1, by 0.06 and 0.10 eV in PBEsol. Its other charges were started only there, and on another site its levels may differ. Of the seven sites that Y has, only three were calculated.", "VASP then ran DD-RSH-CAM on two of the defect's structures and on the perfect cell, with the atoms held. Those are the states that were stable in r²SCAN or might become so, with any other spin that lay lowest in PBEsol but that neither of the two could hold, and the hybrid hasn't tested any other charge. The valence-band top is the perfect cell's highest level, moved by r²SCAN's step from its k-point to the true top, and the gap of 6.6 eV is DD-RSH-CAM's by our DFT code. DD-RSH-CAM's share of exact exchange falls from 100% at short range to 26% at long range, which is the inverse of the crystal's electronic permittivity, and is half way between at 0.4 Å.", "As the Fermi level rises through the gap, the defect's charge seems to go from +1 to −1. (+1/−1) isn't settled: at a charge of 0, the search for a trapped electron found only one that has at most a quarter of its orbital on any one atom, and whose depth this method can't give. Such a carrier can still be a small polaron that one atom shares with its neighbours. By r²SCAN or r²SCAN+rVV10, with the self-interaction taken out, most that we examined had over two thirds of their orbital on seven atoms. Whatever that state's energy, the charges +1 and −1 cross 5.99 eV above the valence-band top and 0.57 eV below the conduction-band bottom, so the donor level is at least that deep. The charge of −1 may not be stable at all, since the state at a charge of 0 may lie lower.", "Counting from the valence-band top, the study from r²SCAN's energies, in HSE06's gap of 5.2 eV, has (+1/−1) unsettled at 4.93 eV. Not all of that study's levels are settled.", "At a charge of +1, it has 6 O at 2.09 to 2.22 Å, where Y had 6 O at 2.25 to 2.35 Å. At a charge of −1, it has 6 O at 2.12 to 2.49 Å, where Y had 6 O at 2.25 to 2.35 Å, and lies 0.3 Å off the site."]}, "run_times": {"this_property": ["Our DFT code, r²SCAN DFPT permittivity and Born charges with their ground state (40 atoms, 24 k-points, further k-points of its own for the field's response): 84 s on 16 vCPUs (Intel Xeon).", "Our DFT code, RPA@r²SCAN dielectric matrix at one q-point with its ground state (40 atoms, 1 k-point, 2,631 empty bands, 100 eV screening cutoff): 2.4 min on 16 vCPUs (Intel Xeon).", "Our DFT code, DD-RSH-CAM single point (40 atoms, 2×2×2 k-mesh): 5.9 min on 16 vCPUs (Intel Xeon).", "Our DFT code, DD-RSH-CAM's screened stand-in single point with band energies (40 atoms, 2×2×2 k-mesh, bands at 1 k-point): 5.3 min on 16 vCPUs (Intel Xeon).", "Our DFT code, r²SCAN single point (40 atoms, 24 k-points): 25 s on 16 vCPUs (Intel Xeon).", "Our DFT code, HSE06 single point with band energies (40 atoms, 2×2×2 k-mesh, bands at 1 k-point): 6.3 min on 16 vCPUs (Intel Xeon).", "Our DFT code, r²SCAN single point with band energies (40 atoms, 3×3×3 k-mesh, bands at 4 k-points): 33 s on 16 vCPUs (Intel Xeon).", "Our DFT code, r²SCAN DFPT Γ-point phonons, permittivity and Born charges with their ground state (40 atoms, 24 k-points, further k-points of its own for the field's response): 4.6 min on 16 vCPUs (AMD EPYC).", "pydefect, finite-size charge corrections, 22 runs: 2 to 4 s each on 4 vCPUs, summing to 62 s.", "Its runs, timed or not, include those on the perfect crystal, and the semilocal search for the defect's structures."]}}